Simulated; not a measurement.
{"formula": "Ba3TiMoO8", "space_group": "R3m", "property": "band gap under pressure", "method": {"name": "r²SCAN, from cells of slightly less and more volume with the shape and atoms relaxed, at 0 K", "program": "dft", "known_error": "In our tests of r²SCAN on nine mostly stiff crystals without moments, the gap's dE/d ln V was on average 1.0 eV from the measured one and its dE/dP 7 meV per GPa, though a soft crystal's error per GPa can be many times that."}, "notes": ["The remaining notes are on the crystal's structure and ground state.", "In a wide-gap oxide of Ti, V, Nb, Ta, Mo or W, the gap in r²SCAN is typically 0 to 15% below the measured edge of absorption, by our tests."], "caution": "Some of these results are doubtful; see the notes after them.", "structure": {"cell": {"a": 5.944, "c": 21.41}, "sites": [["Ba", "3a", 0, 0, 0], ["Ba", "3a", 0, 0, 0.1879], ["Ba", "3a", 0, 0, 0.4036], ["Ti", "3a", 0, 0, 0.7929], ["Mo", "3a", 0, 0, 0.6058], ["O", "3a", 0, 0, 0.5238], ["O", "3a", 0, 0, 0.8774], ["O", "9b", 0.1649, 0.8351, 0.7623], ["O", "9b", 0.1705, 0.8295, 0.2991]], "relaxed_in": "r²SCAN", "starting_structure": "a calculated one from the Alexandria database"}, "values": {"gap_slope_with_pressure_meV_per_GPa": 6.1, "gap_slope_with_log_volume_eV": -0.42, "least_direct_gap_slope_with_log_volume_eV": -0.56, "hydrostatic_bulk_modulus_GPa": 69.6}, "ground_state": {"method": "r²SCAN", "program": "dft", "energy_above_hull_meV_per_atom": 21, "band_gap_eV": 3.14, "magnetic_order": "none"}, "notes_on_the_results": {"notes": ["With 2% less and more volume (steps of 0.02 in ln V), and the shape and atoms relaxed, the pressure changes by +1.46 and −1.32 GPa, which is a bulk modulus of 69.6 GPa. Each 1% of volume changes a by 0.43% and c by 0.14%.", "The r²SCAN gap changes by +7 meV when squeezed and by −10 meV when stretched, so dE/d ln V is −0.42 eV and dE/dP is 6.1 meV per GPa.", "The least direct gap changes by +12 meV when squeezed and by −10 meV when stretched, so its dE/d ln V is −0.56 eV and its dE/dP is 8.1 meV per GPa.", "Its elastic constants didn't settle whether the structure is mechanically stable, and these results are for it with its symmetry kept.", "A slope of under 1 eV in the volume is within the method's error, so even its sign is unsure."]}, "run_times": {"this_property": ["r²SCAN relaxation in a fixed cell, 5 runs (13 atoms, 196 k-points): from 13 s (3 steps) to 19 s (6 steps) on 16 vCPUs (AMD EPYC), summing to 77 s.", "r²SCAN single point with band energies, 3 runs (13 atoms, 50 k-points): from 12 s (bands at 29 k-points) to 14 s (bands at 30 k-points) on 4 vCPUs (AMD EPYC), summing to 39 s.", "Together these used 23 vCPU-minutes."]}}